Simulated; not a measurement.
{"material": "Ni(111) on MoN-ended MoN(11−20) (δ-MoN structure)", "family": "metal films on conducting carbides and nitrides", "design": {"metal": "Ni(111)", "substrate": "MoN(11-20):MoN"}, "interface": "Ni(111) on MoN-ended MoN(11−20) (δ-MoN structure)", "metal_structure": "fcc", "model": "A clean film on a clean face, at 0 K. It is strained to a common cell with at least six of its atoms to a layer, and never to a smaller one or a multiple of that, even where the two lattices match, so it usually meets the face at many different sites. The work of adhesion is the work to part them, or twice the metal's surface energy if that is less. The contact angle follows from it by the Young–Dupré equation.", "method": "r²SCAN+rVV10 with PAW at 450 eV, in the DFT code. The learned potential PET-MAD searched for the face's reconstruction and the film's placing, and DFT relaxed the lowest that it found, with the ceramic's lower half held and the film's outer layers rigid. There is no dipole correction. Each material's crystal and surface energy, and an insulator's band edges, were calculated once beforehand, and aren't among this design's timed runs.", "check_against_measurements": {"summary": "The work of adhesion was compared with published wetting, mostly read at second hand (Samsonov 1980, Xiao 1996, Nicholas 1998, Frage 2002, and others). Nearly all is of liquid drops, whose works were divided by 0.78, the median ratio of the liquids' measured tensions to the calculated surface energies. Only six pairs on these crystals were scored, too few for a verdict. Changes between Ag, Cu, Co and Ni on TiN were 0.89 J/m² off, against 1.68 for predicting none. The one change of substrate was 2.7 J/m² off, against a single doubtful angle for Co on ZrN, so the least change is supported only for a change of metal. On TiN and TiC, Ag, Cu, Co and Sn came out 0.5 to 1.2 J/m² too high. Pairs that reacted in the laboratory or were disputed were left out, though some are allowed here, such as Co on TiC. The angle was not scored, and the height is unchecked. Those six are all on the rock salt structure. Two that were found later, Cu on Mo₂C and Ag on Ti₂SnC, were missed by 0.1 and 0.2 J/m². The second was calculated to wet fully, so its value is just twice silver's surface energy. The other structures are unchecked, as are films of Sb, Bi and compounds.", "properties": {"work of adhesion": {"bar": "missed, with an error in a change of 1.30 J/m² where at most 0.45 was allowed, on 4 independent changes where 8 were needed", "least_change_taken_as_resolved": "1.5 J/m²"}}}, "warnings": ["This face's ending names its highest atoms, or an ionic crystal's highest cation, which needn't make up its whole outer plane.", "The pair was screened for reactions by a potential with no spin, which can miss this metal's."], "work_of_adhesion_J_per_m2": 3.61, "work_to_part_J_per_m2": 3.61, "work_to_part_before_sides_relax_J_per_m2": 4.35, "work_to_part_by_PET_MAD_J_per_m2": 3.27, "given_back_as_sides_relax_J_per_m2": {"film": 0.42, "ceramic": 0.32}, "contact_angle_degrees": 63, "metal_surface_energy_J_per_m2": 2.47, "ceramic_surface_energy_mean_of_both_faces_J_per_m2": 2.89, "first_layer_above_highest_ceramic_atom_angstrom": 1.87, "first_layer_to_nearest_ceramic_atom": {"Ni–Mo": {"least_angstrom": 2.3, "mean_angstrom": 2.59, "film_atoms": 21, "film_atoms_near_the_least": 13, "near_means_within_angstrom": 0.35}, "Ni–N": {"least_angstrom": 1.9, "mean_angstrom": 2.46, "film_atoms": 21, "film_atoms_near_the_least": 9, "near_means_within_angstrom": 0.35}}, "in_the_top_angstrom_of_a_cell_of_the_bare_face": "4 N and 4 Mo", "area_angstrom2": 111.6, "film_principal_strains": [0.0191, 0.0024], "angle_as_laid_between_film_shortest_in_plane_bond_and_face_shortest_repeat_degrees": 11.1, "k_mesh": [3, 3, 1], "crystals": ["MoN is indexed in P63mc, with a = 5.723 Å, c = 5.630 Å, as DFT relaxed it. It started from the Crystallography Open Database's entry 1532798, which PET-MAD relaxed first."], "structure_relaxed_by_PET_MAD": {"cell_angstrom": [[0.0, -11.26, 0.0], [9.913, -5.63, 0.0], [0.0, 0.0, 27.213]], "elements": ["Mo", "Mo", "Mo", "Mo", "N", "N", "N", "N", "N", "N", "N", "N", "Mo", "Mo", "Mo", "Mo", "Mo", "Mo", "N", "N", "N", "N", "N", "N", "Mo", "Mo", "Mo", "Mo", "N", "N", "Mo", "Mo", "Mo", "Mo", "Mo", "Mo", "N", "N", "N", "N", "N", "N", "N", "N", "Mo", "Mo", "Mo", "Mo", "N", "N", "N", "N", "N", "N", "Mo", "Mo", "Mo", "Mo", "Mo", "Mo", "Mo", "Mo", "N", "N", "Mo", "Mo", "Mo", "Mo", "N", "N", "N", "N", "N", "N", "N", "N", "Mo", "Mo", "Mo", "Mo", "N", "N", "N", "N", "Mo", "Mo", "N", "N", "Mo", "Mo", "Mo", "Mo", "Mo", "Mo", "N", "N", "Ni", "Ni", "Ni", "Ni", "Ni", "Ni", "Ni", "Ni", "Ni", "Ni", "Ni", "Ni", "Ni", "Ni", "Ni", "Ni", "Ni", "Ni", "Ni", "Ni", "Ni", "Ni", "Ni", "Ni", "Ni", "Ni", "Ni", "Ni", "Ni", "Ni", "Ni", "Ni", "Ni", "Ni", "Ni", "Ni", "Ni", "Ni", "Ni", "Ni", "Ni", "Ni", "Ni", "Ni", "Ni", "Ni", "Ni", "Ni", "Ni", "Ni", "Ni", "Ni", "Ni", "Ni", "Ni", "Ni", "Ni", "Ni", "Ni", "Ni", "Ni", "Ni", "Ni", "Ni", "Ni", "Ni", "Ni", "Ni", "Ni", "Ni", "Ni", "Ni", "Ni", "Ni", "Ni", "Ni", "Ni", "Ni", "Ni", "Ni", "Ni", "Ni", "Ni", "Ni"], "positions_angstrom": [[2.439, -8.408, 6.731], [2.439, -2.779, 6.731], [7.474, -5.592, 6.731], [7.474, -11.222, 6.731], [5.965, -9.908, 6.703], [5.965, -4.278, 6.703], [3.948, -7.094, 6.704], [3.948, -12.724, 6.704], [7.589, -6.967, 5.5], [7.589, -12.597, 5.5], [2.324, -9.783, 5.5], [2.324, -4.153, 5.5], [2.497, -5.601, 6.699], [2.497, -11.231, 6.699], [7.417, -8.415, 6.699], [7.417, -14.045, 6.699], [5.124, -8.526, 7.994], [5.124, -14.155, 7.994], [3.274, -9.75, 8.051], [3.274, -4.12, 8.051], [6.64, -6.935, 8.051], [6.64, -12.564, 8.051], [0.992, -7.015, 6.776], [0.992, -1.385, 6.776], [0.04, -5.629, 8.04], [0.04, -11.259, 8.04], [9.874, -8.443, 8.04], [9.874, -14.073, 8.04], [8.922, -9.83, 6.777], [8.922, -15.46, 6.777], [4.79, -5.71, 7.994], [4.79, -11.34, 7.994], [7.367, -8.454, 9.38], [7.367, -14.084, 9.38], [2.546, -5.639, 9.38], [2.546, -11.269, 9.38], [0.826, -9.899, 9.497], [0.826, -4.269, 9.497], [9.088, -7.084, 9.497], [9.088, -12.714, 9.497], [4.131, -7.084, 9.498], [4.131, -12.714, 9.498], [5.782, -9.899, 9.498], [5.782, -4.269, 9.498], [7.503, -5.639, 9.615], [7.503, -11.269, 9.615], [2.41, -8.454, 9.615], [2.41, -2.824, 9.615], [8.252, -9.73, 10.902], [8.253, -15.364, 10.905], [1.655, -6.917, 10.886], [1.662, -1.279, 10.883], [6.616, -7.132, 10.899], [6.63, -12.752, 10.923], [0.109, -8.435, 10.867], [0.116, -2.8, 10.869], [5.02, -11.288, 10.882], [5.007, -5.662, 10.886], [4.902, -8.476, 10.899], [4.915, -14.098, 10.885], [9.799, -5.62, 10.861], [9.801, -11.246, 10.882], [3.294, -9.949, 10.894], [3.304, -4.305, 10.886], [2.438, -8.444, 12.271], [2.447, -2.803, 12.263], [7.469, -5.639, 12.287], [7.478, -11.258, 12.305], [5.796, -9.88, 12.373], [5.821, -4.242, 12.344], [4.099, -7.061, 12.344], [4.127, -12.674, 12.351], [9.092, -7.07, 12.349], [9.084, -12.691, 12.343], [0.815, -9.887, 12.343], [0.844, -4.237, 12.322], [2.502, -5.62, 12.498], [2.507, -11.256, 12.556], [7.404, -8.447, 12.527], [7.446, -14.093, 12.556], [3.322, -9.73, 13.677], [3.36, -4.054, 13.658], [1.598, -7.126, 13.668], [1.625, -1.489, 13.667], [5.044, -8.416, 13.712], [5.056, -14.056, 13.694], [6.502, -6.914, 13.675], [6.613, -12.54, 13.791], [9.986, -11.296, 13.709], [9.954, -16.928, 13.742], [-0.04, -2.845, 13.717], [-0.036, -8.463, 13.717], [4.845, -5.565, 13.69], [4.875, -11.251, 13.735], [8.369, -9.911, 13.678], [8.314, -15.63, 13.723], [4.504, -10.627, 15.954], [4.066, -8.21, 15.884], [3.636, -5.88, 15.813], [3.166, -3.553, 15.514], [2.597, -12.351, 15.227], [2.302, -9.835, 15.274], [6.828, -11.516, 15.622], [6.427, -9.118, 15.748], [6.139, -6.695, 15.562], [5.565, -4.232, 15.77], [4.907, -13.035, 15.871], [9.23, -12.345, 15.79], [8.72, -9.9, 15.566], [8.477, -7.418, 15.705], [7.95, -4.917, 15.534], [7.314, -13.802, 15.164], [1.732, -7.386, 15.54], [1.232, -4.998, 15.772], [10.74, -8.269, 15.904], [10.306, -17.094, 15.997], [9.814, -14.731, 15.938], [4.103, -12.006, 17.804], [3.632, -9.555, 17.807], [3.128, -7.15, 17.771], [2.691, -4.738, 17.731], [2.3, -2.336, 17.682], [1.849, -11.175, 17.719], [6.492, -12.843, 17.685], [6.031, -10.413, 17.754], [5.564, -7.967, 17.734], [5.088, -5.598, 17.725], [4.581, -3.198, 17.742], [8.805, -13.623, 17.766], [8.335, -11.199, 17.693], [7.9, -8.782, 17.692], [7.426, -6.345, 17.653], [6.977, -15.211, 17.67], [1.347, -8.785, 17.702], [10.71, -12.027, 17.719], [10.207, -9.621, 17.751], [9.774, -7.198, 17.811], [9.284, -16.035, 17.816], [3.636, -13.354, 19.712], [3.164, -10.942, 19.712], [2.692, -8.529, 19.712], [2.22, -6.116, 19.712], [1.748, -3.703, 19.712], [1.275, -1.29, 19.712], [5.996, -14.159, 19.712], [5.524, -11.746, 19.712], [5.052, -9.333, 19.712], [4.58, -6.92, 19.712], [4.108, -4.508, 19.712], [8.356, -14.963, 19.712], [7.884, -12.55, 19.712], [7.412, -10.137, 19.712], [6.94, -7.724, 19.712], [6.468, -5.312, 19.712], [10.717, -15.767, 19.712], [10.244, -13.354, 19.712], [9.772, -10.942, 19.712], [9.3, -8.529, 19.712], [8.828, -6.116, 19.712], [4.58, -10.674, 21.713], [4.108, -8.261, 21.713], [3.636, -5.848, 21.713], [3.164, -3.435, 21.713], [2.692, -12.282, 21.713], [2.22, -9.869, 21.713], [6.94, -11.478, 21.713], [6.468, -9.065, 21.713], [5.996, -6.652, 21.713], [5.524, -4.239, 21.713], [5.052, -13.086, 21.713], [9.3, -12.282, 21.713], [8.828, -9.869, 21.713], [8.356, -7.456, 21.713], [7.884, -5.044, 21.713], [7.412, -13.891, 21.713], [1.748, -7.456, 21.713], [1.275, -5.044, 21.713], [10.717, -8.261, 21.713], [10.245, -17.108, 21.713], [9.772, -14.695, 21.713]]}, "structure_relaxed_by_DFT": {"cell_angstrom": [[0.0, -11.26, 0.0], [9.913, -5.63, 0.0], [0.0, 0.0, 27.213]], "elements": ["Mo", "Mo", "Mo", "Mo", "N", "N", "N", "N", "N", "N", "N", "N", "Mo", "Mo", "Mo", "Mo", "Mo", "Mo", "N", "N", "N", "N", "N", "N", "Mo", "Mo", "Mo", "Mo", "N", "N", "Mo", "Mo", "Mo", "Mo", "Mo", "Mo", "N", "N", "N", "N", "N", "N", "N", "N", "Mo", "Mo", "Mo", "Mo", "N", "N", "N", "N", "N", "N", "Mo", "Mo", "Mo", "Mo", "Mo", "Mo", "Mo", "Mo", "N", "N", "Mo", "Mo", "Mo", "Mo", "N", "N", "N", "N", "N", "N", "N", "N", "Mo", "Mo", "Mo", "Mo", "N", "N", "N", "N", "Mo", "Mo", "N", "N", "Mo", "Mo", "Mo", "Mo", "Mo", "Mo", "N", "N", "Ni", "Ni", "Ni", "Ni", "Ni", "Ni", "Ni", "Ni", "Ni", "Ni", "Ni", "Ni", "Ni", "Ni", "Ni", "Ni", "Ni", "Ni", "Ni", "Ni", "Ni", "Ni", "Ni", "Ni", "Ni", "Ni", "Ni", "Ni", "Ni", "Ni", "Ni", "Ni", "Ni", "Ni", "Ni", "Ni", "Ni", "Ni", "Ni", "Ni", "Ni", "Ni", "Ni", "Ni", "Ni", "Ni", "Ni", "Ni", "Ni", "Ni", "Ni", "Ni", "Ni", "Ni", "Ni", "Ni", "Ni", "Ni", "Ni", "Ni", "Ni", "Ni", "Ni", "Ni", "Ni", "Ni", "Ni", "Ni", "Ni", "Ni", "Ni", "Ni", "Ni", "Ni", "Ni", "Ni", "Ni", "Ni", "Ni", "Ni", "Ni", "Ni", "Ni", "Ni"], "positions_angstrom": [[2.439, -8.408, 6.731], [2.439, -2.779, 6.731], [7.474, -5.592, 6.731], [7.474, -11.222, 6.731], [5.965, -9.908, 6.703], [5.965, -4.278, 6.703], [3.948, -7.094, 6.704], [3.948, -12.724, 6.704], [7.589, -6.967, 5.5], [7.589, -12.597, 5.5], [2.324, -9.783, 5.5], [2.324, -4.153, 5.5], [2.497, -5.601, 6.699], [2.497, -11.231, 6.699], [7.417, -8.415, 6.699], [7.417, -14.045, 6.699], [5.124, -8.526, 7.994], [5.124, -14.155, 7.994], [3.274, -9.75, 8.051], [3.274, -4.12, 8.051], [6.64, -6.935, 8.051], [6.64, -12.564, 8.051], [0.992, -7.015, 6.776], [0.992, -1.385, 6.776], [0.04, -5.629, 8.04], [0.04, -11.259, 8.04], [9.874, -8.443, 8.04], [9.874, -14.073, 8.04], [8.922, -9.83, 6.777], [8.922, -15.46, 6.777], [4.79, -5.71, 7.994], [4.79, -11.34, 7.994], [7.367, -8.454, 9.38], [7.367, -14.084, 9.38], [2.546, -5.639, 9.38], [2.546, -11.269, 9.38], [0.826, -9.899, 9.497], [0.826, -4.269, 9.497], [9.088, -7.084, 9.497], [9.088, -12.714, 9.497], [4.131, -7.084, 9.498], [4.131, -12.714, 9.498], [5.782, -9.899, 9.498], [5.782, -4.269, 9.498], [7.503, -5.639, 9.615], [7.503, -11.269, 9.615], [2.41, -8.454, 9.615], [2.41, -2.824, 9.615], [8.256, -9.734, 10.905], [8.259, -15.373, 10.904], [1.647, -6.921, 10.886], [1.654, -1.286, 10.889], [6.606, -7.13, 10.927], [6.618, -12.752, 10.939], [0.087, -8.44, 10.87], [0.096, -2.807, 10.87], [5.015, -11.263, 10.914], [5.01, -5.636, 10.891], [4.905, -8.452, 10.906], [4.91, -14.078, 10.892], [9.826, -5.626, 10.865], [9.816, -11.25, 10.87], [3.301, -9.946, 10.917], [3.314, -4.302, 10.908], [2.443, -8.445, 12.239], [2.464, -2.811, 12.235], [7.456, -5.636, 12.255], [7.458, -11.264, 12.265], [5.794, -9.869, 12.368], [5.824, -4.251, 12.332], [4.102, -7.067, 12.336], [4.114, -12.686, 12.352], [9.096, -7.057, 12.355], [9.072, -12.662, 12.334], [0.819, -9.863, 12.357], [0.844, -4.224, 12.313], [2.499, -5.627, 12.491], [2.5, -11.264, 12.565], [7.407, -8.452, 12.546], [7.446, -14.091, 12.547], [3.315, -9.74, 13.706], [3.362, -4.075, 13.672], [1.6, -7.12, 13.654], [1.629, -1.489, 13.685], [5.042, -8.433, 13.664], [5.072, -14.08, 13.658], [6.499, -6.92, 13.69], [6.615, -12.552, 13.787], [10.015, -11.278, 13.676], [9.933, -16.893, 13.676], [-0.034, -2.833, 13.659], [-0.051, -8.42, 13.672], [4.828, -5.584, 13.632], [4.886, -11.28, 13.668], [8.372, -9.919, 13.673], [8.301, -15.603, 13.724], [4.528, -10.612, 15.897], [4.065, -8.219, 15.847], [3.63, -5.871, 15.781], [3.169, -3.529, 15.512], [2.616, -12.327, 15.263], [2.294, -9.837, 15.341], [6.848, -11.516, 15.572], [6.44, -9.1, 15.726], [6.098, -6.692, 15.561], [5.545, -4.242, 15.744], [4.918, -13.024, 15.832], [9.245, -12.356, 15.774], [8.75, -9.9, 15.552], [8.451, -7.419, 15.688], [7.937, -4.948, 15.522], [7.322, -13.835, 15.245], [1.731, -7.397, 15.533], [1.244, -5.003, 15.768], [10.741, -8.258, 15.852], [10.304, -17.117, 15.936], [9.82, -14.753, 15.888], [4.08, -11.995, 17.762], [3.612, -9.566, 17.776], [3.122, -7.161, 17.737], [2.693, -4.753, 17.716], [2.282, -2.346, 17.667], [1.817, -11.184, 17.699], [6.482, -12.837, 17.663], [6.025, -10.413, 17.722], [5.544, -7.985, 17.715], [5.061, -5.594, 17.707], [4.578, -3.182, 17.722], [8.801, -13.642, 17.732], [8.331, -11.208, 17.675], [7.89, -8.787, 17.679], [7.41, -6.358, 17.643], [6.961, -15.216, 17.648], [1.322, -8.791, 17.688], [10.704, -12.016, 17.705], [10.219, -9.61, 17.729], [9.758, -7.204, 17.777], [9.276, -16.048, 17.78], [3.625, -13.357, 19.696], [3.153, -10.944, 19.696], [2.681, -8.531, 19.696], [2.209, -6.118, 19.696], [1.737, -3.706, 19.696], [1.265, -1.293, 19.696], [5.986, -14.161, 19.696], [5.513, -11.748, 19.696], [5.041, -9.335, 19.696], [4.569, -6.923, 19.696], [4.097, -4.51, 19.696], [8.346, -14.965, 19.696], [7.874, -12.552, 19.696], [7.402, -10.14, 19.696], [6.93, -7.727, 19.696], [6.458, -5.314, 19.696], [10.706, -15.77, 19.696], [10.234, -13.357, 19.696], [9.762, -10.944, 19.696], [9.29, -8.531, 19.696], [8.818, -6.118, 19.696], [4.569, -10.676, 21.697], [4.097, -8.263, 21.697], [3.625, -5.85, 21.697], [3.153, -3.438, 21.697], [2.681, -12.284, 21.697], [2.209, -9.872, 21.697], [6.93, -11.48, 21.697], [6.458, -9.067, 21.697], [5.986, -6.654, 21.697], [5.514, -4.242, 21.697], [5.041, -13.089, 21.697], [9.29, -12.284, 21.697], [8.818, -9.872, 21.697], [8.346, -7.459, 21.697], [7.874, -5.046, 21.697], [7.402, -13.893, 21.697], [1.737, -7.459, 21.697], [1.265, -5.046, 21.697], [10.706, -8.263, 21.697], [10.234, -17.11, 21.697], [9.762, -14.697, 21.697]]}, "run_times": ["search of a film's placings with PET-MAD (180 atoms): 157 s on 16 vCPUs (AMD EPYC).", "r²SCAN+rVV10 relaxation of a slab (180 atoms): 1,527 s on 60 vCPUs (AMD EPYC).", "r²SCAN+rVV10 relaxation of a slab, 4 runs (84 to 96 atoms): 180 to 2,612 s each on 16 vCPUs (AMD EPYC, Intel Xeon)."]}